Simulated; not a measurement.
{"formula": "RuIrO4", "space_group": "Cmmm", "property": "altermagnetism and spin splitting", "method": {"name": "r²SCAN", "program": "dft", "known_error": "Its classing of a given order agreed with a second analysis for all 137 antiferromagnets in our tests, so it is as sure as the calculated order and structure."}, "notes": ["These values belong to the calculated collinear order, which may well not be the real one, and another order would have others.", "The values leave out spin–orbit coupling.", "The remaining notes are on the crystal's structure and ground state.", "Without a U, r²SCAN can turn an insulating oxide or halide with moments into a metal.", "The magnetic orders were compared without spin–orbit coupling, which is strong on Ru, and can change which is lowest.", "r²SCAN can give a metal moments that are too large, or that the real one lacks, and can choose the wrong order."], "values": {"is_altermagnet": false, "largest_spin_moment_within_a_sphere_μB": 0.51}, "structure": {"cell": {"a": 6.344, "b": 6.348, "c": 3.137}, "sites": [["Ru", "2a", 0, 0, 0], ["Ir", "2c", 0.5, 0, 0.5], ["O", "4g", 0.307, 0, 0], ["O", "4j", 0, 0.1919, 0.5]], "relaxed_in": "r²SCAN", "starting_structure": "a calculated one from the Open Quantum Materials Database"}, "ground_state": {"method": "r²SCAN", "program": "dft", "energy_above_hull_meV_per_atom": 0, "magnetic_order": "antiferromagnetic"}, "notes_on_the_results": {"notes": ["In the calculated order, spins are opposed in all of the Ru–Ru pairs at 3.14 Å and in half at 4.49 Å. The real crystal's pattern can be another.", "It isn't an altermagnet, since a translation takes one spin's atoms to the other's, which makes the two spins' bands the same at every k-point. None of the orders that were searched is one.", "The remaining notes are on the crystal's structure and ground state.", "The crystal's relaxation began in space group P2/m with 6 atoms in the primitive cell, and ended within 0.03 Å of the higher symmetry of space group Cmmm."]}}